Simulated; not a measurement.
{"formula": "Ti3Rh2", "space_group": "P4/mmm", "property": "Bader charges", "method": {"name": "r²SCAN, with Bader's analysis of the density", "program": "our DFT code", "known_error": "In our tests on over 100 crystals, our DFT code's and VASP's mean charges of an element differed by 0.01 e in the median, and by about 0.3 e at most, in perchlorates, where our DFT code's match a calculation with all the electrons."}, "notes": ["Sites are numbered by element in the order of the structure's list, and are given only where an element's atoms differ by 0.05 e or more.", "A Bader charge is not an oxidation state: in a salt it's usually smaller, and in an alloy it also counts how the atoms share the space.", "Our own script averages the atoms' charges, and gives any maximum of the density on a bond between two like atoms of a non-metal or metalloid to those atoms.", "Electrons between the atoms, as in an electride, count as an atom's unless the density has a maximum there."], "values": {"mean_charges_e": {"Ti": 1.01, "Rh": -1.51}, "charges_of_unlike_sites_e": {"Ti1": 1.46, "Ti2": 0.37, "Ti3": 1.46, "Ti4": 0.64, "Rh1": -1.46, "Rh2": -1.56}, "mean_basin_volumes_Å3": {"Ti": 11.7, "Rh": 20.3}}, "structure": {"cell": {"a": 3.115, "c": 15.596}, "sites": [["Ti", "1a", 0, 0, 0], ["Ti", "1d", 0.5, 0.5, 0.5], ["Ti", "2g", 0, 0, 0.1946], ["Ti", "2g", 0, 0, 0.3901], ["Rh", "2h", 0.5, 0.5, 0.0968], ["Rh", "2h", 0.5, 0.5, 0.2888]], "relaxed_in": "r²SCAN", "starting_structure": "a calculated one from the Alexandria database"}, "ground_state": {"method": "r²SCAN", "program": "our DFT code", "energy_above_hull_meV_per_atom": 70, "magnetic_order": "none"}, "run_times": {"this_property": ["Our DFT code, r²SCAN single point with Bader charges (10 atoms, 576 k-points): 26 s on 4 vCPUs (AMD EPYC)."]}}